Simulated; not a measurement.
{"title": "First ligand exchange, on β-Si₃N₄(0001) with 6.0 NH₂ and 6.0 NH per nm²: BBr₃ binds at N–H and loses Br as HBr", "sort": "first ligand exchange", "process": "Steps of this sort occur in a precursor's half-cycle of atomic layer deposition. These molecules and this surface are one of many combinations that were calculated for comparison, and need not be a working process.", "equation": "N–H* + BBr₃ → N–BBr₂* + HBr", "notation": "A star marks what is bound to the surface.", "surface": "β-Si₃N₄(0001) with 6.0 NH₂ and 6.0 NH per nm²", "molecules": ["BBr₃, boron tribromide", "HBr, hydrogen bromide"], "series": [{"series": "on several surfaces: BBr₃ binds at X–H and loses Br as HBr", "what_changes": "the surface", "here": "β-Si₃N₄(0001) with 6.0 NH₂ and 6.0 NH per nm²"}, {"series": "on β-Si₃N₄(0001) with 6.0 NH₂ and 6.0 NH per nm²: MBr₃ binds at N–H and loses Br as HBr", "what_changes": "the central atom M", "here": "B"}, {"series": "on β-Si₃N₄(0001) with 6.0 NH₂ and 6.0 NH per nm²: BL₃ binds at N–H and loses L as HL", "what_changes": "the ligand L", "here": "Br"}], "method": {"slab": "The slab was cut from the bulk crystal, with five atomic planes. Its lowest layers are held at the bulk's places, and their cut bonds are capped with H. Its top was annealed with the learned potential PET-MAD-S 1.6, and r²SCAN+rVV10 then chose among several forms. The cell has r²SCAN+rVV10's own lattice constants. The crystal's own narrow channels run straight through the slab, to its held back. For this record DFT relaxed all but the 60 held atoms of the slab's 159 (Si₄₅N₆₉H₄₅), in a periodic cell of 13.16 by 13.16 Å at 120° (1.50 nm²) that is 25 Å high. Any DFT that went into making the slab beforehand, as for its lattice constants, was done in our DFT code, another plane-wave PAW code.", "dft": "Plane-wave PAW DFT in VASP 6.6.1, with a cutoff of 500 eV, the Γ point alone, Gaussian smearing of 0.01 eV and a dipole correction. Each gas is one molecule in a box, at the same cutoff. The PAW datasets are VASP's B_GW, Br_GW, H_GW, N_GW_new and Si, whose projectors are applied in real space on slabs. Structures were converged on r²SCAN+rVV10's own forces, to 0.03 eV/Å unless a doubt says otherwise, by our optimiser, in which a learned potential only chooses the next point. Each energy is then a single point from a fresh start, with its total moment held at a whole number. Where a closed shell on a slab had orbitals that polarise easily, or a narrow gap, a start with opposed moments was tried too, and a triplet if that won, if the gap was narrow or, in r²SCAN+rVV10, if one atom had filled and empty levels close together. A molecule with a small gap was tried at other total moments. Other methods began from r²SCAN+rVV10's moments, and on a slab kept an open shell's total. The lowest state is given, and that search can miss a lower one. The values in HSE06-D3(BJ), rev-vdW-DF2 and RPBE are such single points on r²SCAN+rVV10's structures, and not those methods' own minima or saddles. RPBE has no dispersion term, so can put a state that dispersion binds, as it does a large adsorbed molecule, far too high. Short launches in RPBE start each run, seed its spins, and print the charges of r²SCAN+rVV10's orbitals, which they then hold still. Their energies and forces, of which VASP can warn, aren't used.", "search": "Paths were searched with the potential PET-MAD (PET-MAD-S 1.6, learned from r²SCAN without spin), with D3(BJ) added. From 16 choices of reacting atoms it relaxed 207 poses with the bonds half made, tried to climb from 26 of them to saddles, and drove the bonds from 20 other starts, and found 33 paths, repeats included. The choices were of these sorts: at an NH₂ bonded to one Si, with that group's own hydrogen; at an NH₂ bonded to one Si, with the proton brought to an NH bonded to two Si; at an NH₂ bonded to one Si, with the proton brought to an NH₂ bonded to one Si; at an NH bonded to two Si, with that group's own hydrogen; at an NH bonded to two Si, with the proton brought to an NH₂ bonded to one Si; at an NH bonded to two Si, with the proton brought to an NH bonded to two Si. A second learned potential made 142 further searches for saddles and relaxed 200 poses of the adsorbed gas. 7 of the lowest paths were then tried in DFT. The record gives one that runs downhill from the gas if there is one, and otherwise the lowest, preferring those without side reactions. Each saddle has a negative curvature in DFT, and was followed down on both sides. A lower path, or another reaction altogether, may exist. Any barrier between the gas and the path's start wasn't searched for in DFT.", "clusters": "A value “on a cluster” is the slab's in HSE06-D3(BJ), plus the named method's less HSE06-D3(BJ)'s on H11BBr3N3Si3, which is cut from each structure around the reacting atoms, with H on its 8 cut bonds. A gas is its own cluster. Those runs are PySCF's, all-electron and scalar-relativistic (X2C), with density fitting and no counterpoise correction. The functionals are in x2c-TZVPPall with added diffuse functions, and the VV10 and rVV10 terms are evaluated on densities that were converged without them. Whatever the cluster leaves out, such as most of a molecule's binding by dispersion, stays the hybrid's. As a test of the cut, the change from r²SCAN+rVV10 to HSE06-D3(BJ) in the barrier differs by 0.00 eV between cluster and slab, or 0% of that value. In six other cases, ωB97M-V's values on a cluster lay a mean 0.07 eV (6%) from its values on the whole slab in our DFT code, mostly binding more, and 0.19 eV (25%) for one adsorption.", "zero_point_terms": "They are harmonic, from the vibrations of 12 atoms at and around the reacting bonds, with all the others held. Each is for r²SCAN+rVV10's own states, and needn't suit a method whose value is between others. DFT's are from central differences of 0.03 Å, which soften the turning of an X–H, so that a free H₂'s or HF's reads up to about 200i cm⁻¹. "}, "known_errors": ["This sort of step missed our check against measurements. Against 4 measured apparent activation energies, of silanes with silica's OH and of water with Al–CH₃, with zero-point terms added, r²SCAN+rVV10 was off by 0.27 eV on average (31% of their mean size), and too low in 2. On the same structures the error was 0.26 eV (30%) in HSE06-D3(BJ), 0.28 eV (33%) in rev-vdW-DF2, 0.48 eV (56%) in RPBE. Of 5 differences over 0.3 eV between those cases, r²SCAN+rVV10 had the right sign in 3, and was off by 0.45 eV (55%) on average. One reference was measured in supercritical CO₂, and one is our slope through two measured rates. No barrier of a metal precursor, or on a nitride, was checked. As a rough test of energies, one molecule's ligand exchanges in r²SCAN+rVV10 released this share of a whole cycle's measured heat, which includes the film's condensation: 72% for Al₂O₃. These checks, and any counts of repeated searches, are from calculations in our DFT code, another code. On our DFT code's structures for 81 cases, VASP's barriers and energies differed from that code's by a mean 0.016 eV in r²SCAN+rVV10 (1.4% of their mean size), by 0.009 eV or less in HSE06-D3(BJ) and RPBE (under 1%), and by 0.031 eV in rev-vdW-DF2 (3%). In the 38 quickest of 64 cases that were repeated whole, r²SCAN+rVV10's values differed by a median 0.013 eV (1%). But three of those searches ended with another path or site, and had values up to fourfold, or 1.5 eV, apart.", "In 97 random steps of this kind, searched with one potential, a second search with twice the tries found a path more than 0.1 eV lower, or one with no barrier, in 16, where barriers averaged 0.9 eV. Three slower ones hadn't ended, and neither search can find a mechanism that wasn't among its routes.", "In our DFT code, a finer k-mesh moved barriers and reaction energies by under 0.01 eV on average (under 1%), and by 0.17 eV at most.", "Energies are electronic ones, extrapolated to no smearing, with no zero-point, thermal or entropy terms and no spin–orbit coupling. They hold for this slab and coverage, and the slab's size wasn't varied for this case."], "doubts": ["Some of these results are doubtful; see the notes after them."], "reacting_bonds": {"site_and_mechanism": "at an NH₂ bonded to one Si, with the proton brought to an NH bonded to two Si (as the search began, since a pair that it drew together doesn't meet on the path)", "bonds_to_form": ["B160–N134"], "bonds_to_break": ["N134–H137", "B160–Br162"], "pairs_that_the_search_drew_together": ["H137–Br162", "H137–N104"]}, "outcome": "Two saddles were found on the path. The path's largest rise is from the path's start to the products apart.", "values": [{"quantity": "barrier", "definition": "The energy of saddle 2 less that of the path's start. It's the path's largest rise from a minimum to a later saddle.", "eV": {"r²SCAN+rVV10": 0.63, "HSE06-D3(BJ)": 0.68, "rev-vdW-DF2": 0.63, "RPBE": 0.49, "ωB97M-V on a cluster": 0.64}, "agreement": "The slab's 3 methods with dispersion span 0.05 eV, or 8% of r²SCAN+rVV10's value.", "zero_point_term_to_add_eV": {"r²SCAN+rVV10": -0.01}}, {"quantity": "saddle's energy from the gas", "definition": "The energy of saddle 2 less that of the reactants apart. It's negative where the saddle lies below the gas's level.", "eV": {"r²SCAN+rVV10": -1.16, "HSE06-D3(BJ)": -1.35, "rev-vdW-DF2": -1.06, "RPBE": -0.05, "ωB97M-V on a cluster": -1.3}, "agreement": "The slab's 3 methods with dispersion agree on the sign, and span 0.29 eV, or 25% of r²SCAN+rVV10's value. RPBE, without dispersion, has the same sign as r²SCAN+rVV10.", "zero_point_term_to_add_eV": {"r²SCAN+rVV10": 0.07}}, {"quantity": "reverse barrier", "definition": "The energy of saddle 2 less that of the path's end. It's the largest such rise on the way back from the path's end.", "eV": {"r²SCAN+rVV10": 0.18, "HSE06-D3(BJ)": 0.19, "rev-vdW-DF2": 0.19, "RPBE": 0.24, "ωB97M-V on a cluster": 0.16}, "agreement": "The slab's 3 methods with dispersion span 0.01 eV, or 6% of r²SCAN+rVV10's value.", "zero_point_term_to_add_eV": {"r²SCAN+rVV10": -0.01}}, {"quantity": "largest rise", "definition": "Each method's own largest rise from one state to a later one, between the reactants and the products, among the states that it calculated. In r²SCAN+rVV10 it's from the path's start to the products apart.", "eV": {"r²SCAN+rVV10": 0.84, "HSE06-D3(BJ)": 0.94, "rev-vdW-DF2": 0.76, "RPBE": 0.49, "ωB97M-V on a cluster": 0.86}, "agreement": "The slab's 3 methods with dispersion span 0.18 eV, or 21% of r²SCAN+rVV10's value.", "zero_point_term_to_add_eV": {"r²SCAN+rVV10": -0.18}}, {"quantity": "adsorption energy", "definition": "The energy of the path's start less that of the reactants apart. It's negative where the gas binds. In that state N134–B160 formed already, though none of the step's bonds has parted. Only places near the reacting sites were searched.", "eV": {"r²SCAN+rVV10": -1.79, "HSE06-D3(BJ)": -2.03, "rev-vdW-DF2": -1.69, "RPBE": -0.53, "ωB97M-V on a cluster": -1.94}, "agreement": "The slab's 3 methods with dispersion agree on the sign, and span 0.34 eV, or 19% of r²SCAN+rVV10's value. RPBE, without dispersion, has the same sign as r²SCAN+rVV10.", "zero_point_term_to_add_eV": {"r²SCAN+rVV10": 0.08}}, {"quantity": "reaction energy", "definition": "The energy of the products apart less that of the reactants apart. It's negative where the step releases energy. The surface after was relaxed from this path's end, and may not be in its lowest form.", "eV": {"r²SCAN+rVV10": -0.95, "HSE06-D3(BJ)": -1.09, "rev-vdW-DF2": -0.93, "RPBE": -0.42, "ωB97M-V on a cluster": -1.08}, "agreement": "The slab's 3 methods with dispersion agree on the sign, and span 0.16 eV, or 17% of r²SCAN+rVV10's value. RPBE, without dispersion, has the same sign as r²SCAN+rVV10.", "zero_point_term_to_add_eV": {"r²SCAN+rVV10": -0.1}}, {"quantity": "reaction energy before anything leaves", "definition": "The energy of the path's end less that of the reactants apart. At the path's end the acid is a salt, with its proton on N104, 4.7 Å from the halide.", "eV": {"r²SCAN+rVV10": -1.34, "HSE06-D3(BJ)": -1.54, "rev-vdW-DF2": -1.25, "RPBE": -0.28, "ωB97M-V on a cluster": -1.46}, "agreement": "The slab's 3 methods with dispersion agree on the sign, and span 0.29 eV, or 22% of r²SCAN+rVV10's value. RPBE, without dispersion, has the same sign as r²SCAN+rVV10.", "zero_point_term_to_add_eV": {"r²SCAN+rVV10": 0.08}}, {"quantity": "desorption energy of what leaves", "definition": "The energy of the products apart less that of the path's end. It includes the surface's relaxation afterwards, and no barrier to it was searched for. At the path's end the acid is a salt, with its proton on N104, 4.7 Å from the halide.", "eV": {"HSE06-D3(BJ)": 0.45, "rev-vdW-DF2": 0.32, "RPBE": -0.14, "ωB97M-V on a cluster": 0.38}, "zero_point_term_to_add_eV": {"r²SCAN+rVV10": -0.18}}], "rate_constants": {"about": "log₁₀ of rates in s⁻¹ over one saddle at one site, by harmonic transition-state theory. Each takes its method's energies, and r²SCAN+rVV10's quantum vibrations of the atoms that the zero-point terms cover, with those under 50 cm⁻¹ raised to that. The spread is that of the methods with dispersion. It isn't the whole error, since tunnelling, other paths, anharmonic motion and the other atoms' entropy are left out. None is given where a barrier is too low for the theory, or from a molecule that the method binds by under 3kT. They haven't been checked against measurements, and aren't rates of growth or etching.", "tables": [{"of": "From the path's start over saddle 2. The molecule can desorb instead, so this doesn't rank gases by how readily they react. The products lie above this saddle, so the whole step can be far slower.", "rates": [{"celsius": 100, "log10_per_second": {"r²SCAN+rVV10": 4.3, "HSE06-D3(BJ)": 3.5, "rev-vdW-DF2": 4.2, "RPBE": 6.2, "ωB97M-V on a cluster": 4.1}, "spread_in_decades": 0.8}, {"celsius": 200, "log10_per_second": {"r²SCAN+rVV10": 6.1, "HSE06-D3(BJ)": 5.5, "rev-vdW-DF2": 6.0, "RPBE": 7.6, "ωB97M-V on a cluster": 5.9}, "spread_in_decades": 0.6}, {"celsius": 300, "log10_per_second": {"r²SCAN+rVV10": 7.2, "HSE06-D3(BJ)": 6.8, "rev-vdW-DF2": 7.2, "RPBE": 8.5, "ωB97M-V on a cluster": 7.1}, "spread_in_decades": 0.4}, {"celsius": 400, "log10_per_second": {"r²SCAN+rVV10": 8.1, "HSE06-D3(BJ)": 7.7, "rev-vdW-DF2": 8.1, "RPBE": 9.1, "ωB97M-V on a cluster": 8.0}, "spread_in_decades": 0.4}]}, {"of": "Backwards from the path's end over saddle 2. The molecule can desorb instead, so this doesn't rank gases by how readily they react.", "rates": [{"celsius": 100, "log10_per_second": {"r²SCAN+rVV10": 9.8, "HSE06-D3(BJ)": 9.7, "rev-vdW-DF2": 9.7, "RPBE": null, "ωB97M-V on a cluster": 10.0}, "spread_in_decades": 0.3}, {"celsius": 200, "log10_per_second": {"r²SCAN+rVV10": 10.3, "HSE06-D3(BJ)": 10.2, "rev-vdW-DF2": 10.2, "RPBE": null, "ωB97M-V on a cluster": 10.5}, "spread_in_decades": 0.3}, {"celsius": 300, "log10_per_second": {"r²SCAN+rVV10": 10.7, "HSE06-D3(BJ)": 10.6, "rev-vdW-DF2": null, "RPBE": null, "ωB97M-V on a cluster": 10.8}}, {"celsius": 400, "log10_per_second": {"r²SCAN+rVV10": 10.9, "HSE06-D3(BJ)": 10.8, "rev-vdW-DF2": null, "RPBE": null, "ωB97M-V on a cluster": 11.0}}]}]}, "notes": ["A separate search over sites and conformers found no product of this equation alone that lies more than 0.05 eV below this path's.", "The first search's path had its top at -1.16 eV from the reactants apart in r²SCAN+rVV10, and a saddle at which none of the step's bonds was clearly changing. So the search was repeated from another seed. That gave a path whose saddles and end reach -1.16 eV, and whose last energy, with any further reactions, is -0.95 eV. It was less sound or not clearly better, so this record gives the first. The first's last energy is -0.95 eV.", "HSE06-D3(BJ)'s exact exchange is on VASP's coarser grid (PRECFOCK = Fast). "], "states": {"about": "All of these are r²SCAN+rVV10's, unless a key names another method. An atom's number is its place in the cell, and a bonded neighbour is any atom within about 1.3 times the sum of the covalent radii, which at a saddle can be a mere contact. Energies count from the surface before the step, with any arriving gas far away. An imaginary wavenumber is from DFT's curvature along a direction that the optimiser's model gave, so its size is roughly a lower limit. Stiff vibrations are the harmonic ones above 1300 cm⁻¹, of the atoms around the reacting bonds alone. A slab's gap and edges are those of the whole thin slab at its k-points, surface states and underside included, so they aren't the material's own. Where a molecule has no bound empty level, its LUMO is a state of its box. The dipole is the whole cell's, and is positive where its positive end is on top. Bader's charges are from VASP's smooth valence density, in basins that critic2 found, and in tests lay up to 0.23 e from those of our DFT code (about 6% of Si's, and 10% of H's). ", "in_order": [{"state": "the surface before the step", "is": "a minimum", "lengths_Å": {"N134–H137": 1.01, "H137–N104": 3.8}, "stiff_vibrations_per_cm": [1527, 3393, 3502, 3603], "bonded_neighbours_Å": {"N104": "H128 1.02, Si68 1.71, Si91 1.71", "N134": "H140 1.01, H137 1.01, Si86 1.73", "H137": "N134 1.01"}, "bader_charges_e": {"N104": -2.02, "N134": -1.67, "H137": 0.43}, "gap_eV": {"r²SCAN+rVV10": 3.7, "HSE06-D3(BJ)": 4.14}, "band_edges_from_the_vacuum_eV": {"r²SCAN+rVV10": {"highest_filled": -4.24, "lowest_empty": -0.54}, "HSE06-D3(BJ)": {"highest_filled": -4.86, "lowest_empty": -0.72}}, "dipole_e_Å": 0.75}, {"state": "the arriving gas", "is": "a molecule of BBr₃", "lengths_Å": {"B160–Br162": 1.9}, "bonded_neighbours_Å": {"B160": "Br163 1.90, Br161 1.90, Br162 1.90", "Br162": "B160 1.90"}, "bader_charges_e": {"B160": 1.72, "Br162": -0.58}, "homo_lumo_gap_eV": {"r²SCAN+rVV10": 4.67, "HSE06-D3(BJ)": 5.42}}, {"state": "the path's start", "is": "a minimum", "energy_eV": -1.79, "lengths_Å": {"B160–N134": 1.56, "N134–H137": 1.05, "B160–Br162": 2.04, "H137–Br162": 2.76, "H137–N104": 1.81}, "stiff_vibrations_per_cm": [1302, 1580, 2952, 3284, 3329], "bonded_neighbours_Å": {"N104": "H128 1.03, Si68 1.72, Si91 1.73", "N134": "H140 1.03, H137 1.05, B160 1.56, Si86 1.84", "H137": "N134 1.05", "B160": "N134 1.56, Br163 2.01, Br161 2.03, Br162 2.04", "Br162": "B160 2.04"}, "bader_charges_e": {"N104": -2.0, "N134": -1.81, "H137": 0.52, "B160": 1.78, "Br162": -0.61, "sum over the atoms from the gas": -0.04}, "gap_eV": {"r²SCAN+rVV10": 4.26, "HSE06-D3(BJ)": 4.86}, "dipole_e_Å": -0.34}, {"state": "saddle 1", "is": "a saddle", "energy_eV": -1.56, "lengths_Å": {"B160–N134": 1.51, "N134–H137": 1.33, "B160–Br162": 2.06, "H137–Br162": 2.98, "H137–N104": 1.27}, "angles_deg": {"H137–N134–B160": 117, "Br162–B160–N134": 110}, "imaginary_wavenumber_per_cm": 970, "stiff_vibrations_per_cm": [1565, 1658, 3095, 3367], "bonded_neighbours_Å": {"N104": "H128 1.04, H137 1.27, Si68 1.77, Si91 1.78", "N134": "H140 1.03, H137 1.33, B160 1.51, Si86 1.78", "H137": "N104 1.27, N134 1.33", "B160": "N134 1.51, Br163 2.02, Br162 2.06, Br161 2.07", "Br162": "B160 2.06"}, "bader_charges_e": {"N104": -1.92, "N134": -1.88, "H137": 0.5, "B160": 1.79, "Br162": -0.61}, "gap_eV": {"r²SCAN+rVV10": 4.43, "HSE06-D3(BJ)": 5.02}, "dipole_e_Å": -0.55}, {"state": "intermediate 1", "is": "a minimum", "energy_eV": -1.66, "lengths_Å": {"B160–N134": 1.48, "N134–H137": 1.73, "B160–Br162": 2.09, "H137–Br162": 3.08, "H137–N104": 1.06}}, {"state": "saddle 2", "is": "a saddle", "energy_eV": -1.16, "lengths_Å": {"B160–N134": 1.4, "N134–H137": 1.91, "B160–Br162": 3.81, "H137–Br162": 3.66, "H137–N104": 1.03}, "angles_deg": {"H137–N134–B160": 121, "Br162–B160–N134": 97}, "stiff_vibrations_per_cm": [1346, 1597, 2832, 3179, 3434], "bonded_neighbours_Å": {"N104": "H137 1.03, H128 1.06, Si68 1.81, Si91 1.83", "N134": "H140 1.02, B160 1.40, Si86 1.77", "H137": "N104 1.03", "B160": "N134 1.40, Br161 1.93, Br163 1.93", "Br162": "none"}, "bader_charges_e": {"N104": -1.84, "N134": -1.97, "H137": 0.5, "B160": 1.93, "Br162": -0.8}, "gap_eV": {"r²SCAN+rVV10": 3.44, "HSE06-D3(BJ)": 3.97}, "dipole_e_Å": -1.04}, {"state": "the path's end", "is": "a minimum", "energy_eV": -1.34, "lengths_Å": {"B160–N134": 1.4, "N134–H137": 1.95, "B160–Br162": 5.16, "H137–Br162": 4.69, "H137–N104": 1.03}, "stiff_vibrations_per_cm": [1367, 1607, 2737, 3265, 3451], "bonded_neighbours_Å": {"N104": "H137 1.03, H128 1.06, Si68 1.81, Si91 1.84", "N134": "H140 1.02, B160 1.40, Si86 1.77", "H137": "N104 1.03", "B160": "N134 1.40, Br161 1.92, Br163 1.93", "Br162": "none"}, "bader_charges_e": {"N104": -1.86, "N134": -1.97, "H137": 0.51, "B160": 1.92, "Br162": -0.8}, "gap_eV": {"r²SCAN+rVV10": 3.45, "HSE06-D3(BJ)": 4.08}, "dipole_e_Å": -1.02}, {"state": "the surface after the step", "is": "a minimum", "lengths_Å": {"B160–N134": 1.37}, "stiff_vibrations_per_cm": [1331, 1452, 3015, 3291], "bonded_neighbours_Å": {"N104": "H128 1.03, Si68 1.72, Si91 1.72", "N134": "H140 1.04, B160 1.37, Si86 1.75", "B160": "N134 1.37, Br163 1.95, Br161 1.95"}, "bader_charges_e": {"N104": -2.0, "N134": -2.03, "B160": 1.92}, "gap_eV": {"r²SCAN+rVV10": 3.99, "HSE06-D3(BJ)": 4.52}, "band_edges_from_the_vacuum_eV": {"r²SCAN+rVV10": {"highest_filled": -4.96, "lowest_empty": -0.97}, "HSE06-D3(BJ)": {"highest_filled": -5.56, "lowest_empty": -1.04}}, "dipole_e_Å": 0.16}, {"state": "the leaving gas", "is": "a molecule of HBr", "lengths_Å": {"H137–Br162": 1.42}, "stiff_vibrations_per_cm": [2647], "bonded_neighbours_Å": {"H137": "Br162 1.42", "Br162": "H137 1.42"}, "bader_charges_e": {"H137": 0.13, "Br162": -0.13}, "homo_lumo_gap_eV": {"r²SCAN+rVV10": 6.78, "HSE06-D3(BJ)": 7.31}}]}, "structures": {"about": "Positions in Å of the reacting groups and the atoms that hold them, with the vacuum along +z. The slab is periodic in its plane, so two bonded atoms may be printed a cell apart. The minima and saddles are r²SCAN+rVV10's.", "the path's start": "Si68 2.68 7.39 11.54; Si86 1.54 9.86 12.98; Si91 1.13 5.15 13.01; N104 2.18 6.52 12.94; H128 2.98 6.36 13.56; N134 2.12 8.82 14.37; H137 1.80 7.86 14.09; H140 3.13 8.77 14.19; B160 2.00 8.97 15.92; Br161 3.60 10.01 16.62; Br162 2.07 7.10 16.73; Br163 0.30 9.88 16.49", "saddle 1": "Si68 2.69 7.41 11.52; Si86 1.54 9.82 13.01; Si91 1.10 5.15 13.03; N104 2.18 6.56 12.99; H128 3.03 6.29 13.51; N134 2.13 8.74 14.30; H137 1.91 7.55 13.74; H140 3.14 8.71 14.12; B160 2.02 8.84 15.80; Br161 3.66 9.86 16.55; Br162 2.12 6.96 16.65; Br163 0.34 9.75 16.45", "saddle 2": "Si68 2.70 7.42 11.51; Si86 1.55 9.85 13.01; Si91 1.06 5.07 13.02; N104 2.17 6.54 13.01; H128 3.02 6.25 13.56; N134 2.18 8.94 14.38; H137 1.74 7.23 13.64; H140 3.15 8.70 14.17; B160 2.07 9.17 15.76; Br161 3.64 9.15 16.87; Br162 2.20 5.51 16.84; Br163 0.40 9.69 16.58", "the path's end": "Si68 2.70 7.42 11.51; Si86 1.56 9.86 13.01; Si91 1.07 5.05 13.02; N104 2.16 6.53 12.99; H128 3.00 6.25 13.57; N134 2.17 8.94 14.38; H137 1.69 7.22 13.59; H140 3.11 8.61 14.19; B160 1.92 8.90 15.76; Br161 3.15 8.00 16.92; Br162 2.21 3.86 16.81; Br163 0.37 9.74 16.55"}, "notes_on_the_results": {"doubts": ["At saddle 2 none of the step's own bonds is clearly forming or breaking: each is either well beyond a bond's length or little changed by the unstable mode, in which Br162 moves most. So it's either a very loose saddle or that of another motion on the way, such as a group's turning. Values that rest on it are this path's, and a better path may lie lower."]}, "run_times": ["search for the step's paths with the learned potential PET-MAD and D3(BJ), 2 runs (163 atoms): 6,179 to 7,799 s each on 16 vCPUs (Intel Xeon).", "first guesses at the step's saddles with the learned potential PET-MAD and D3(BJ), 2 runs (163 atoms): 578 to 1,103 s each on 16 vCPUs (AMD EPYC, Intel Xeon).", "searches for saddles and their ends with a learned potential, and not DFT, 6 runs (163 atoms): 9 to 548 s each on one shared H100.", "relaxations with a learned potential, and not DFT, 3 runs (161 to 163 atoms): 24 to 43 s each on one shared H100.", "checks of the proposed structures with the learned potential PET-MAD and D3(BJ), 3 runs (163 atoms): 43 to 348 s each on 8 vCPUs (AMD EPYC, Intel Xeon).", "search for the lowest product with the learned potential PET-MAD and D3(BJ) (163 atoms): 416 s on 16 vCPUs (Intel Xeon).", "single points of a molecule or a capped cluster in HSE06-D3(BJ), ωB97M-V, r²SCAN+rVV10, in a triple-zeta basis, in PySCF, 3 runs (2 to 17 atoms): 6 to 89 s each on 8 vCPUs (AMD EPYC, Intel Xeon).", "single points of a molecule or a capped cluster in HSE06-D3(BJ), ωB97M-V, r²SCAN+rVV10, in a triple-zeta basis, in PySCF, 5 runs (19 to 21 atoms): 153 to 227 s each on 16 vCPUs (AMD EPYC, Intel Xeon)."]}